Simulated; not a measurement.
{"formula": "Co2Pd2AsP", "space_group": "P4mm", "property": "electric field gradients and quadrupole couplings", "method": {"name": "r²SCAN", "program": "dft", "known_error": "In our tests on 74 crystals, 83 quadrupole couplings of various elements lay typically 10% from the measured ones, and within 25% four times in five, though small ones can be far off."}, "notes": ["The gradients are for atoms at rest. Vzz is the tensor's principal value of largest size. A coupling is the size of eQVzz/h, for the isotope's tabulated quadrupole moment Q (Stone, IAEA, INDC(NDS)-0833, 2021). A site's number counts its element's sites in the structure's order."], "caution": "Some of these results are doubtful; see the notes after them.", "values": {"sites": {"Co": {"Vzz_1e21_V_per_m2": -1.24, "asymmetry": 0.61, "isotope": "59Co", "quadrupole_coupling_size_MHz": 12.6, "highest_NQR_line_MHz": 2.6}, "Pd1": {"Vzz_1e21_V_per_m2": null}, "Pd2": {"Vzz_1e21_V_per_m2": null}, "As": {"Vzz_1e21_V_per_m2": -5.19, "asymmetry": 0.0, "Vzz_axis": "along c (towards a neighbouring Pd)", "isotope": "75As", "quadrupole_coupling_size_MHz": 39.0, "highest_NQR_line_MHz": 19.5}, "P": {"Vzz_1e21_V_per_m2": -1.12, "asymmetry": 0.0}}}, "structure": {"cell": {"a": 3.626, "c": 5.969}, "sites": [["Co", "2c", 0.5, 0, 0], ["Pd", "1a", 0, 0, 0.3504], ["Pd", "1b", 0.5, 0.5, 0.5936], ["As", "1a", 0, 0, 0.7593], ["P", "1b", 0.5, 0.5, 0.2055]], "relaxed_in": "r²SCAN", "starting_structure": "a calculated one from the Open Quantum Materials Database"}, "ground_state": {"method": "r²SCAN", "program": "dft", "energy_above_hull_meV_per_atom": 0, "magnetic_order": "none"}, "notes_on_the_results": {"notes": ["In 10²¹ V/m², Vzz comes out as −3.83 (asymmetry 0.00) at Pd1 and −0.47 (asymmetry 0.00) at Pd2. That isn't given as a value, since it's what is left of large parts that cancel, on which our codes have disagreed.", "By Löwdin's projections, As's p orbital along the axis of Vzz holds 1.25 electrons, and the two across it 1.21 each on average. These counts move charge from anions to cations, so they compare only between sites with like neighbours, and to about 0.03 electron. In our tests an imbalance of under 0.2 electron followed the gradient poorly.", "At Co and P, a coarser mesh of k-points may change the gradient by up to a quarter, or by 0.04 × 10²¹ V/m² where it is small."]}, "run_times": {"this_property": ["r²SCAN single point with electric field gradients (6 atoms, 5,054 k-points): 22 s on 16 vCPUs (AMD EPYC).", "r²SCAN single point with electric field gradients (6 atoms, 2,268 k-points): 33 s on 4 vCPUs (AMD EPYC).", "r²SCAN single point (6 atoms, 1,210 k-points): 28 s on 4 vCPUs (AMD EPYC).", "Together these used 9.9 vCPU-minutes."]}}